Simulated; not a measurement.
{"material": "P6₃/mmc Ti₂AlN(0001) on Fm-3m Co(111)", "family": "joints between two conductors", "design": {"substrate": "Co Fm-3m", "film": "Ti2AlN", "fit": 1}, "method": "One abrupt interface between two stoichiometric slabs in vacuum, at 0 K, with the film strained to the substrate. Indices are on the axes of each space group's standard setting. Each crystal was relaxed beforehand in r²SCAN+rVV10 in VASP. The learned potential PET-MAD ranked its faces and endings, and with D3 chose the arrangement, and but for magnetic metals and some other magnets set the film's thinning and inner displacements and each slab's far face, which DFT holds as they are. r²SCAN+rVV10 in our DFT code (PAW, 480 eV, dipole correction) relaxed up to 6 Å on each side of the interface, and the same atoms of each slab alone, for up to three pairs of endings. The values are those of the pair with the highest work of separation less the cost of its two cuts, which is the potential's less what the bare slabs gain in DFT.", "check_against_measurements": {"summary": "The works were compared with published values for 30 pairs. The 6 pairs of solid elements, whose values rest on estimated surface energies, were 0.27 J/m² off (root mean square), but the 24 of a metal on a carbide, nitride or boride, mostly measured as liquid drops and then raised by 28% (the median by which the solid metals' calculated surface energies exceed their liquids' measured surface tensions), were 1.3 J/m² too high on average, and their differences hardly beat predicting none (1.15 against 1.26 J/m²). The work functions of 41 faces, nearly all of elements, were 0.31 eV off, and 0.11 eV too low on average. Works between other compounds, and the distance, are unchecked. About a fifth of the library was added after this comparison: most of its magnets, ordered alloys and semimetals, every crystal of over 24 atoms, and those with Pr, Nd or a noble gas.", "properties": {"work of separation": {"bar": "missed, with an error in a change of 1.18 J/m², against a bar of 0.45 and 1.44 for predicting no change", "least_change_taken_as_resolved": "1.45 J/m²"}, "contact potential": {"bar": "missed, with an error in a change of 0.41 eV, against a bar of 0.30 and 0.82 for predicting no change", "least_change_taken_as_resolved": "0.45 eV"}}}, "warnings": ["Nothing tests how far the two crystals would react in time, or whether this interface could be grown. Other faces, endings or oxygen contents can give very different values."], "substrate": {"formula": "Co", "space_group": "Fm-3m", "lattice_lengths_A": [3.502, 3.502, 3.502], "face": "(111)", "cells_in_the_ending": 1, "outer_planes_before_relaxing": "Co, Co at 2.0 Å", "bare_work_function_eV": 5.19}, "film": {"formula": "Ti2AlN", "space_group": "P6_3/mmc", "lattice_lengths_A": [2.975, 2.975, 13.605], "face": "(0001)", "cells_in_the_ending": 1, "outer_planes_before_relaxing": "Ti, N at 1.2 Å, Ti at 2.3 Å", "on_the_relaxed_bare_face": "each element's outermost atom lies at a depth of 0.0 Å for Ti, 1.2 Å for N and 4.7 Å for Al", "note": "The lattice lengths are the unstrained crystal's, and the bare levels the strained film's.", "bare_work_function_eV": 4.96}, "fit": "3 cells of Ti₂AlN(0001) on 4 of Co(111), with [01-10] along [10-1], in 21.2 Å² and 48 atoms; the film is strained by −3.9% and −3.9% in the plane and +2.3% along its normal", "values": {"work_of_separation_J_per_m2": 5.51, "shortest_distance_across_A": 2.4, "contact_potential_eV": -0.24}, "standard_errors": {}, "definitions": {"work_of_separation_J_per_m2": "The energy to part the interface into two relaxed slabs, with the film still strained.", "shortest_distance_across_A": "The shortest distance between an atom of the substrate and one of the film.", "contact_potential_eV": "The film's work function less the substrate's, on the bare faces that join."}, "search": ["the learned potential PET-MAD, with D3's dispersion, relaxed 32 placings of 2 pairs of endings, and has a work of separation of 6.59 J/m² for this one", "Ti₂AlN ends, before relaxing and in one cell of its face, in Ti, N at 1.2 Å, Ti at 2.3 Å", "the potential has no spin, and was given Ni in place of Co", "in the search, ferromagnetic Co kept its bulk's structure throughout"], "other_endings": [], "bonding": "shortest distance across 2.40 Å (Ti–Co, the film's atom first); contacts within 1.17 times their covalent radii and 0.7 Å of both atoms' shortest: Ti–Co 56.5 per nm² at 2.40–3.06 Å", "structure": {"cell_A": [[4.953, 0.0, 0.0], [-2.476, 4.289, 0.0], [0.0, 0.0, 38.4]], "symbols": "Co Co Co Co Co Co Co Co Co Co Co Co Co Co Co Co Co Co Co Co Co Co Co Co Al Ti N Ti Al Ti N Ti Al Ti N Ti Al Ti N Ti Al Ti N Ti Al Ti N Ti", "substrate_atoms": 24, "positions_from_the_learned_potential_A": [[1.24, 0.71, 7.32], [0.0, 1.43, 9.35], [0.0, 0.0, 11.37], [1.24, 0.71, 13.39], [-0.0, 1.43, 15.41], [0.0, 0.0, 17.43], [-0.0, 2.86, 7.32], [-1.24, 3.57, 9.35], [-1.24, 2.14, 11.37], [-0.0, 2.86, 13.39], [-1.24, 3.57, 15.41], [-1.24, 2.14, 17.43], [3.71, 0.71, 7.32], [2.48, 1.43, 9.35], [2.48, -0.0, 11.37], [3.71, 0.71, 13.39], [2.48, 1.43, 15.41], [2.48, -0.0, 17.43], [2.48, 2.86, 7.32], [1.24, 3.57, 9.35], [1.24, 2.14, 11.37], [2.48, 2.86, 13.39], [1.24, 3.57, 15.41], [1.24, 2.14, 17.43], [-0.85, 4.27, 31.08], [0.79, 1.42, 28.82], [2.44, 1.42, 27.62], [-0.86, 4.28, 26.42], [0.79, 1.42, 24.17], [-0.85, 4.28, 21.93], [2.44, 1.42, 20.71], [0.77, 1.39, 19.53], [4.1, 1.41, 31.08], [3.27, 2.85, 28.82], [-0.03, 2.85, 27.62], [4.09, 1.42, 26.42], [3.27, 2.85, 24.17], [4.09, 1.43, 21.93], [-0.03, 2.85, 20.71], [3.25, 2.87, 19.53], [1.62, 2.84, 31.08], [0.79, 4.28, 28.82], [2.44, 4.28, 27.62], [1.62, 2.85, 26.42], [0.79, 4.28, 24.17], [1.61, 2.84, 21.93], [2.44, 4.28, 20.79], [0.83, 4.28, 19.54]], "relaxed_positions_A": [[1.24, 0.71, 7.32], [0.0, 1.43, 9.35], [0.0, 0.0, 11.37], [1.24, 0.71, 13.38], [0.03, 1.43, 15.39], [-0.0, -0.0, 17.4], [0.0, 2.86, 7.32], [-1.24, 3.57, 9.35], [-1.24, 2.14, 11.37], [-0.0, 2.86, 13.38], [-1.26, 3.54, 15.39], [-1.2, 2.05, 17.39], [3.71, 0.71, 7.32], [2.48, 1.43, 9.35], [2.48, 0.0, 11.37], [3.71, 0.72, 13.38], [2.47, 1.42, 15.4], [2.37, -0.02, 17.39], [2.48, 2.86, 7.32], [1.24, 3.57, 9.35], [1.24, 2.14, 11.37], [2.47, 2.86, 13.38], [1.22, 3.6, 15.39], [1.29, 2.22, 17.4], [-0.85, 4.27, 31.18], [0.8, 1.42, 28.92], [2.45, 1.42, 27.72], [-0.85, 4.28, 26.52], [0.8, 1.42, 24.27], [-0.84, 4.28, 22.0], [2.45, 1.42, 20.8], [0.79, 1.4, 19.6], [4.11, 1.42, 31.18], [3.28, 2.85, 28.92], [-0.03, 2.85, 27.72], [4.1, 1.42, 26.52], [3.28, 2.85, 24.27], [4.1, 1.43, 22.0], [-0.03, 2.85, 20.79], [3.26, 2.87, 19.6], [1.63, 2.84, 31.18], [0.8, 4.28, 28.92], [2.45, 4.28, 27.72], [1.62, 2.85, 26.52], [0.8, 4.28, 24.27], [1.62, 2.84, 22.0], [2.45, 4.28, 20.84], [0.83, 4.29, 19.59]], "largest_force_eV_per_A": 0.02}, "run_times": ["structure search with the learned potential PET-MAD and D3 (48 atoms): 98 s on 16 vCPUs (Intel Xeon).", "r²SCAN+rVV10 relaxation of a slab in our DFT code, 3 runs (24 to 48 atoms): 48 to 278 s each on 16 vCPUs (Intel Xeon).", "r²SCAN+rVV10 single point of a slab in our DFT code, 3 runs (24 to 48 atoms): 27 to 265 s each on 16 vCPUs (AMD EPYC, Intel Xeon)."]}